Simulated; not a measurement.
{"formula": "Sc4Cu3Au2", "space_group": "C2/m", "property": "Bader charges", "method": {"name": "r²SCAN, with Bader's analysis of the density", "program": "our DFT code", "known_error": "In our tests on over 100 crystals, our DFT code's and VASP's mean charges of an element differed by 0.01 e in the median, and by about 0.3 e at most, in perchlorates, where our DFT code's match a calculation with all the electrons."}, "notes": ["Sites are numbered by element in the order of the structure's list, and are given only where an element's atoms differ by 0.05 e or more.", "A Bader charge is not an oxidation state: in a salt it's usually smaller, and in an alloy it also counts how the atoms share the space.", "Our own script averages the atoms' charges, and gives any maximum of the density on a bond between two like atoms of a non-metal or metalloid to those atoms.", "Electrons between the atoms, as in an electride, count as an atom's unless the density has a maximum there.", "The values leave out spin–orbit coupling."], "structure": {"cell": {"a": 8.879, "b": 4.484, "c": 8.081, "beta": 101.73}, "sites": [["Sc", "4i", 0.0694, 0, 0.3433], ["Sc", "4i", 0.3555, 0, 0.1043], ["Cu", "2a", 0, 0, 0], ["Cu", "4i", 0.3681, 0, 0.4429], ["Au", "4i", 0.259, 0, 0.7393]], "relaxed_in": "r²SCAN", "starting_structure": "a calculated one from the Alexandria database"}, "values": {"mean_charges_e": {"Sc": 1.56, "Cu": -0.87, "Au": -1.81}, "charges_of_unlike_sites_e": {"Cu1": -1.33, "Cu2": -0.65}, "mean_basin_volumes_Å3": {"Sc": 11.4, "Cu": 18.7, "Au": 27.9}}, "ground_state": {"method": "r²SCAN", "program": "our DFT code", "energy_above_hull_meV_per_atom": 86, "magnetic_order": "none"}, "run_times": {"this_property": ["Our DFT code, r²SCAN single point with Bader charges (9 atoms, 576 k-points): 14 s on 16 vCPUs (Intel Xeon)."]}}